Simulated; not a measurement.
{"formula": "Ba3Cu2HgO6", "space_group": "P4/mmm", "property": "relaxed structure and formation energy", "method": {"name": "r²SCAN+U (U = 3 eV on Cu)", "program": "dft", "known_error": "On oxides, oxysalts and halides of mono- and divalent Cu in our tests, each left out of the fit of its elements' energies, it missed measured formation enthalpies by 0.02 eV per atom on average. Its competing phases and elements may have used any of our builds. Put on one zero, their energies agreed within 0.13 meV per atom in nine of ten, but about one magnetic run in fifty ended in another state."}, "notes": ["A learned potential took the relaxation's first steps, and DFT finished it. No distortion of lower symmetry was looked for, except any that an order of spins or orbitals brings, so the crystal may be unstable against one.", "The values with spin–orbit coupling rest on a further run, with no atom moved and the spins started along c. All the others leave it out.", "The hull is built from a list of measured and predicted phases of these elements, in the same method. Most of those were relaxed by a learned potential and then loosely by DFT, which in a few left the potential's cell as it was.", "The energies of the metals with a U, and of O₂, F₂ and Cl₂, each have a shift that is fitted to measured formation enthalpies.", "A label such as Ba1 counts that element's sites, in the structure's order.", "The formation energy is relative to bcc Ba, Cu's fitted energy, solid Hg and O₂'s fitted energy.", "Our list of phases has no other structure of this formula, so none was compared.", "Its gap is called direct or indirect in the zone of the magnetic cell, which is twice as large as the crystal's primitive cell and folds its bands.", "In our tests on ten oxides and oxychlorides of divalent Cu, the gap in r²SCAN with a U missed measured ones by 0.4 eV on average, and was from 1.0 too narrow to 0.4 too wide.", "r²SCAN+U can choose the wrong magnetic order, or give one to a crystal that really has none."], "caution": "Some of these results are doubtful; see the notes after them.", "values": {"formation_energy_eV_per_atom": -1.878, "energy_above_hull_meV_per_atom": 20, "band_gap_eV": 0.78, "gap_is_direct": false, "least_direct_gap_eV": 1.6, "density_g_per_cm3": 6.71, "volume_Å3_per_atom": 17.23, "magnetic_order": "antiferromagnetic", "kind_of_order_is_decided_in_this_method": true, "net_moment_μB_per_formula_unit": 0.0, "formation_energy_with_spin_orbit_eV_per_atom": -1.884, "band_gap_with_spin_orbit_eV": 0.78, "dimensions_of_bonding": 3, "is_polar": false, "nearest_neighbours_Å": {"Cu–O": 1.97, "Hg–O": 1.97, "Ba–O": 2.7}, "neighbours": {"Ba1": "8 O at 2.76 Å [distorted BaO₈ cube]", "Ba2": "8 O (4 at 2.70 and 4 at 2.93 Å)", "Cu": "5 O (4 at 1.97 and 1 at 2.74 Å) [CuO₄ square]", "Hg": "2 O at 1.97 Å (180° apart)", "O1": "1 Hg at 1.97 Å, 1 Cu at 2.74 Å and 4 Ba at 2.93 Å", "O2": "2 Cu at 1.97 Å (179° apart) and 4 Ba (2 at 2.70 and 2 at 2.76 Å)"}, "shortest_distances_of_other_pairs_Å": {"Ba–Cu": 3.33, "Ba–Ba": 3.77, "Cu–Cu": 3.89, "Hg–Hg": 3.94}, "lowest_mixture_of_other_formulas": [{"formula": "Ba2CuHgO4", "space_group": "P4/mmm", "share_of_atoms": 0.667, "formation_energy_eV_per_atom": -1.891, "structure_is_from": "the Materials Project"}, {"formula": "BaCuO2", "space_group": "Cmcm", "share_of_atoms": 0.333, "formation_energy_eV_per_atom": -1.914, "structure_is_from": "the Materials Project"}], "energy_above_that_mixture_meV_per_atom": 20}, "structure": {"cell": {"a": 3.94, "c": 13.32}, "sites": [["Ba", "1a", 0, 0, 0], ["Ba", "2g", 0, 0, 0.2832], ["Cu", "2h", 0.5, 0.5, 0.146], ["Hg", "1d", 0.5, 0.5, 0.5], ["O", "2h", 0.5, 0.5, 0.3518], ["O", "4i", 0, 0.5, 0.1447]], "relaxed_in": "r²SCAN+U (U = 3 eV on Cu)", "before_relaxation": {"source": "a calculated one from the Alexandria database", "space_group": "P4/mmm", "cell": {"a": 3.973, "c": 13.62}, "sites": [["Ba", "1a", 0, 0, 0], ["Ba", "2g", 0, 0, 0.2827], ["Cu", "2h", 0.5, 0.5, 0.1434], ["Hg", "1d", 0.5, 0.5, 0.5], ["O", "2h", 0.5, 0.5, 0.3521], ["O", "4i", 0, 0.5, 0.1439]]}}, "notes_on_the_results": {"notes": ["Through its 8 O, Ba1 shares faces with 2 Ba, edges with 4 Ba and 8 Cu, and corners with 8 Ba. Through its 8 O, Ba2 shares faces with 5 Ba and 4 Cu, and corners with 8 Ba. Through its 5 O, Cu shares faces with 4 Ba, edges with 4 Ba, and corners with 4 Cu (Cu–O–Cu 179°). That count leaves out Hg.", "Occupations of the d shells' natural orbitals, out of 1 for each spin, with U = 3 eV on Cu: Cu, majority 1.00 × 3, 0.98, 0.97 and minority 1.00 × 3, 0.97, 0.47.", "The electrons with a U may settle in several states, and this is the lowest that a search found in this cell."]}, "run_times": {"relaxation_and_ground_state": ["The learned potential PET-MAD, first guess at the structure, which DFT may not use (12 atoms): 10 s on 4 vCPUs (Intel Xeon).", "r²SCAN+U single point, 10 runs: from 9 s (12 atoms, 144 k-points, light settings) to 35 s (12 atoms, 50 k-points, spin-polarised) on 4 vCPUs, summing to 3.3 min.", "r²SCAN+U single point, 13 runs (spin-polarised): from 9 s (24 atoms, 72 k-points, light settings) to 37 s (12 atoms, 486 k-points) on 16 vCPUs (Intel Xeon), summing to 3.5 min.", "r²SCAN+U search for the lowest filling of the orbitals, 3 runs (spin-polarised, light settings): from 9 s to 55 s (both of those: 12 atoms, 16 k-points) on 4 vCPUs (Intel Xeon), summing to 85 s.", "r²SCAN+U relaxation, 3 runs (spin-polarised): from 12 s (12 atoms, 196 k-points, 5 steps) to 23 s (12 atoms, 196 k-points, 6 steps) on 16 vCPUs (Intel Xeon), summing to 56 s.", "r²SCAN+U single point with band energies, 4 runs (24 atoms, spin-polarised): from 14 s (32 k-points, bands at 9 k-points) to 32 s (100 k-points, bands at 60 k-points) on 16 vCPUs (Intel Xeon), summing to 98 s.", "r²SCAN+U+SOC single point with band energies (24 atoms, 32 k-points, bands at 9 k-points): 44 s on 16 vCPUs (Intel Xeon).", "Together these used 2.1 vCPU-hours."]}}